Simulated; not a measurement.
{"fragment": "CF3", "formula": "CF3", "face": "Ir(211)", "about": "Part of a network of reactions for the thermal atomic layer deposition of Ir on itself. The slab was cut from the crystal at rev-vdW-DF2's lattice (a = 3.859 Å), and is 8.5 Å thick, with its lowest 50% of atoms held. It has (111) terraces three atoms wide, between (100) steps. In rev-vdW-DF2's tests of this slab with Cl, CO and an adatom, a finer k-mesh than the energies' moved an energy of adsorption by up to 0.008 eV (0.4%), a wider cell (where the site was the same) by 0.009 eV (0.5%), and more held layers by 0.02 eV (1.2%), where the percentages are of those energies' mean size.", "method": "Plane-wave PAW DFT. rev-vdW-DF2 made the structures and vibrations, from starts that learned potentials proposed, and r²SCAN+rVV10, optB88-vdW and RPBE are single points on those structures. optB88-vdW is close kin to rev-vdW-DF2, so their agreement shows little, and RPBE has no dispersion, so it binds large fragments too weakly. A star marks what is adsorbed. Each fragment is alone in its cell on a clean face, where a film that grows is crowded and rough. Energies are electronic, with no zero-point energy unless they say so. The slab is Ir72, with its lowest 36 atoms held, in a cell of 1.09 nm² by 25 Å, with a dipole correction. Its k-mesh is 2×2 shifted for structures and 3×3 shifted for energies, which are extrapolated from a Gaussian smearing of 0.2 eV. Each energy had a search for lower electronic states. rev-vdW-DF2's also tested for a magnet, and the other methods have spin only where it found one. Free molecules and solids were relaxed in rev-vdW-DF2 too, in cells and meshes of their own, and each method has one cutoff for them and the slab. Atoms count as bonded within 1.22 times the sum of their covalent radii plus 0.1 Å, and hollows of different stacking aren't told apart. Wavenumbers are with the slab held still, so by the reduced mass the stretch of a bond to one of its atoms is too low, by up to about half where that atom is much the lighter.", "search": "The learned potential PET-MAD relaxed 112 starts, which were made by docking it at random sites. It then tried 64 changes to the lowest. Another learned potential relaxed 144 more starts. DFT relaxed 4 of the proposed structures.", "known_errors": ["Against 9 binding energies of H, O and small molecules on Ru, Rh and Ir, derived from measurements, the mean absolute error was 0.33 eV (29% of the mean size) in rev-vdW-DF2, 0.49 (43%) in r²SCAN+rVV10, 0.33 (29%) in optB88-vdW and 0.29 (25%) in RPBE. In rev-vdW-DF2, all of them were too strong. RPBE's error is mostly that of NH₃ and two alkanes, which it binds too weakly or not at all. In rev-vdW-DF2, 7 differences between them of over 0.2 eV (0.61 on average) were 25% off, and 100% had the right sign. So rev-vdW-DF2 missed our pass mark (0.2 eV and 25%, with differences under 50% off and 85% right in sign). Trends between faces are barely tested. No measured case had a halogen, a precursor or a large ligand, or was on Mo or a compound.", "A random 75 early fragments were searched again, about three times as hard and from another seed. In rev-vdW-DF2 that found a state over 0.1 eV lower (3% of a mean formation energy) in 6 of them, by at most 0.8 eV. The larger ones among them had had about 50 to 65 starts on PET-MAD, where later ones have 112."], "first_starts_that_became_something_else_on_PET-MAD": {"CF2* + F*": 19, "CF* + 2 F*": 1}, "formation_energy_eV": {"reaction": "3 HF(g) + CH4(g) → CF3* + 3.5 H2(g)", "rev-vdW-DF2": 1.73, "r²SCAN+rVV10": 1.62, "optB88-vdW": 1.63, "RPBE": 2.56, "range": "0.94 eV, 50% of their mean size (0.11 eV without RPBE)", "signs": "agree"}, "in_rev-vdW-DF2": {"bonded": "C to 1 Ir", "bonds_to_the_slab_Å": {"C2–Ir(s)": [2.05]}, "own_bonds_Å": {"F1–C2": 1.35, "C2–F3": 1.45, "C2–F4": 1.35}, "bader_charge_e": -0.36, "bader_charges_e": {"F1": -0.62, "C2": 1.48, "F3": -0.58, "F4": -0.63}, "work_function_eV": {"clean": 5.53, "with_it": 5.88}, "d_band_centre_of_the_bonded_atoms_when_clean_eV": -1.9, "largest_move_of_a_slab_atom_Å": 0.06, "wavenumbers_cm-1": "27 40 51 213 230 245 463 476 647 762 1030 1056", "structure_Å": "F1 0.00 0.00 2.90; C2 0.96 0.38 2.03; F3 2.03 -0.56 2.27; F4 1.46 1.56 2.48; Ir(s) 0.39 0.37 0.06"}, "run_times": ["a search for a fragment's poses with the learned potential PET-MAD (76 atoms): 495 s on 16 vCPUs (Intel Xeon).", "relaxations with a learned potential, and not DFT (76 atoms): 17 s on one shared H100.", "rev-vdW-DF2 relaxation of a slab, 5 runs (72 to 76 atoms): 37 to 369 s each on 16 vCPUs (AMD EPYC, Intel Xeon).", "rev-vdW-DF2 single point on a slab, with a search for lower electronic states, 3 runs (72 to 76 atoms): 23 to 480 s each on 16 vCPUs (AMD EPYC).", "r²SCAN+rVV10 single point on a slab, with a search for lower electronic states, 2 runs (72 to 76 atoms): 120 to 527 s each on 16 vCPUs (AMD EPYC, Intel Xeon).", "optB88-vdW single point on a slab, with a search for lower electronic states, 2 runs (72 to 76 atoms): 48 to 191 s each on 16 vCPUs (AMD EPYC, Intel Xeon).", "RPBE single point on a slab, with a search for lower electronic states, 2 runs (72 to 76 atoms): 37 to 57 s each on 16 vCPUs (AMD EPYC).", "rev-vdW-DF2 force constants of an adsorbate by finite differences in the DFT code (76 atoms): 1,164 s on 16 vCPUs (Intel Xeon)."]}